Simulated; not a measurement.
{"what": "the O 1s and In 3d XPS lines at a defect", "defect": "a vacancy of Ga", "passivant": "H", "place": "3.0 Å into the amorphous InGa₃Zn₂O₈ from interface 1, amorphous InGa₃Zn₂O₈ under amorphous HfO₂", "stack": "amorphous HfO₂ on amorphous InGa₃Zn₂O₈", "model": "The clean cell has 260 atoms and is 11.0 × 11.0 Å in the plane. It repeats 14 Å of amorphous InGa₃Zn₂O₈ and 12 Å of amorphous HfO₂, with no vacuum. The periodic stack has 14 Å of amorphous InGa₃Zn₂O₈ and 12 Å of amorphous HfO₂, with two abrupt interfaces and no hydrogen. Both glasses were melted and quenched together, with walls to keep their cations from mixing, on the learned potential NEP89, and then annealed on the learned potential PET-MAD, while a restraint kept the layers from polarising along the normal. This one was chosen from 8 that r²SCAN relaxed, by their energies, gaps, built-in fields and odd coordinations. It was quenched as InGaZnO₄, and Ga then replaced half of the In, evenly in depth and on the sites with fewer neighbours. r²SCAN aged it by keeping whichever of 601 local disturbances lowered it, and relaxed its atoms and its period at a fixed area. The glass rearranged on that replacement, with atoms moving by up to 2.3 Å, so a site may have other neighbours than in the InGaZnO₄ stack. It is one model of many possible local structures.", "method": "XPS binding energies by ΔSCF in VASP 6.6.1, with plane waves to 420 eV and PAW potentials, in the screened hybrid HSE06, the meta-GGA r²SCAN and the GGA PBEsol, each self-consistent. A binding energy is the total energy with one core electron taken from one atom, less the ground state's, with the atoms held. The valence electrons relax about the hole. The hole is spherical and has no spin, and the other core electrons are frozen, so there are no multiplets, spin–orbit splittings, satellites or widths. The structures were relaxed beforehand in our DFT code's HSE06. The runs have the one k-point (¼, ¼, ¼). The electron leaves the cell, and the hole's periodic images are removed by this study's own solution of Komsa and Pasquarello's model, with the layers' calculated optical permittivities. That leaves a lone hole at its nearest interface, with the thick layer on each side going on for ever, and with any layer of under 8.5 Å between them as it is. No layer has free carriers. The defect has the lowest form that a search found near its site, from starts that were built by rule or proposed by learned potentials. It's named as it was built, and its bonds show what it became. Only a few of the added and near atoms have a hole. Most near ones were picked for a bond to an added atom or for the largest change of their potential in our DFT code, so they aren't typical. Each charge has the spin that a search for lower electronic states found in our DFT code, and keeps it with the hole. Of the charges that stayed at the defect, those given are up to three that HSE06 has lowest as the Fermi level crosses the upper half of the gap of amorphous InGa₃Zn₂O₈, with the one at its top, and the neutral one of a bare O vacancy. None under −4 was tried, and those over +4 only for some impurities and added protons. The defect's own images are removed by that model too, with static permittivities, and its cell is lined up with the clean stack at the far atoms. The PAW files are Ga_d, H, Hf_sv_GW, In_d, O and Zn. VASP's warning from BRMIX comes once, as a charged cell's run starts from neutral atoms' densities, and is harmless there. Where mixing didn't settle, a run went on by direct minimisation, and any error from FEXCP is that first try's.", "known_errors": "Against measurements, this study's HSE06 values (r²SCAN's at metals) were off on average by 0.32 eV (28.4%) in 55 shifts of atoms at interfaces or defects (with the right sign in 50 of the 51 of 0.3 eV or more), 0.33 eV (12.1%) in 16 shifts between layers (with the right sign in 16 of the 16 of 0.3 eV or more) and 0.42 eV (42% of a typical shift of 1 eV) in 38 lines counted from another element's or from a metal's Fermi level. Our marks are 25% with nine right signs in ten for each of the first two groups, and 0.5 eV for the third. By those, the first misses. Without GeO₂'s values, whose miss led us to change Ge's PAW file, the first group was 0.29 eV (26.6%) off, and the first misses. 49 more measured values have no calculated one. A measured peak's assignment to a bonding is itself often inferred, and some were measured on another shell, as Ga's and Ge's 3d. Of the shifts in the first two groups, O's 12 were 0.50 eV (32.1%) off; In's 2 were 0.20 eV (41%) off, too small. As a test of the frozen core, HSE06's shifts between gas molecules were set against all-electron ΔSCF in PySCF: O 1s was, on average over 15 shifts, 0.02 eV (1%) off; In 3d was, in one shift, within 0.01 eV (1%). In r²SCAN, a cell of twice the area moved six shifts in three clean stacks by up to 0.04 eV (4% of a shift of 1 eV), and a 4 × 4 mesh of k-points by up to 0.01. A shift between two layers includes this model's interface dipole. Its error can only be judged from the band offsets, which have the functional's own error too. Over this study's defects the size checks average 0.02, 0.03 and 0.07 eV at charges 0, ±1 and ±2 (about 9, 3 and 6% of the initial-state changes), though far-reaching forms have none. At ±3 and ±4, where few have one, the correction for the defect's images averages 0.4 eV (25%). No higher charge has one, so those are the least sure. ", "notes": ["With the defect in charge +1, the passivant has left the defect's own atoms, and bonds to O237; O227 lies 1.6 Å from its own site in the clean stack; In23 lies 3.7 Å from its own site in the clean stack; 49 bonds beyond the defect's own atoms have formed or broken, so the changes include a rearrangement of the stack.", "With the defect in charge −2, 32 bonds beyond the defect's own atoms have formed or broken, so the changes include a rearrangement of the stack; the far atoms' levels scatter by up to 0.16 eV about the model of its charge (16% of a shift of 1 eV), so the correction and line-up that all its values share are less sure.", "An unpaired electron splits the lines of the atoms that it lies on, and the values are of the mean.", "No value is given where it wasn't run, as r²SCAN's hole had drawn electrons into an empty level. That is so in HSE06 for O227 in charge +1.", "No value is given where the hole pulls an empty level under the filled ones, and draws electrons into it, which sudden photoemission need not do. That is so in r²SCAN and PBEsol for O227 in charge +1, and in PBEsol for In23 in charge +1."], "conventions": "A shift is positive where the binding energy is higher, and counts from a layer's mean line in the clean stack: O 1s and In 3d from that of the amorphous InGa₃Zn₂O₈ and O 1s from that of the amorphous HfO₂. A mean line is that of the layer's regular inner atoms, with their mean initial state and the mean screening of up to three of them. A shift's initial-state part is that of the core's Kohn–Sham level in the ground state, and its final-state part is the rest, which comes from how the hole is screened. Where both layers have an element, each atom's shift counts from the layer in which it lies. No shift between the two layers is given, since this model's interface dipole is probably far from a real stack's. Each binding energy is calculated as a difference from the same line in a gas, and put on an absolute scale by the measured O 1s at 539.9 eV in H₂O (as given in Huang, J. Chem. Theory Comput., 20, 7990, 2024). A shift uses no measured value. The valence edge of amorphous InGa₃Zn₂O₈ is its bulk's, at the layer's middle in the clean stack, in each functional's own bands, and a crystal's includes spin–orbit coupling. Its distance from this cell's last filled level is our DFT code's, with r²SCAN's for PBEsol. A measurement from the Fermi level is higher by that level's height over the edge. An IAO charge is an atom's charge in our DFT code's intrinsic atomic orbitals, in HSE06, without the hole. Atoms keep their numbers in the clean stack. A depth counts from the plane that divides two layers, which an interface's own atoms can lie on either side of. Interface 1 is amorphous InGa₃Zn₂O₈ under amorphous HfO₂. Interface 2 is amorphous InGa₃Zn₂O₈ over amorphous HfO₂. Added atoms follow the last. A change is an atom's binding energy with the defect, less its own in the clean stack. Places in Å count from the defect's centre, with z across the layers. In the model of the images the defect is three Gaussian charges of either sign, at that centre and 4 Å above and below it, which add up to its own and are fitted to the far atoms' levels.", "mean_lines_of_the_clean_stack": [{"line": "In 3d", "layer": "amorphous InGa₃Zn₂O₈", "inner_atoms": 5, "of_which_a_hole_counts_in_the_mean": 3, "shift_eV": "the zero", "In 3d binding energy from the valence edge of amorphous InGa₃Zn₂O₈, less that of gaseous InCl₃ from the vacuum, eV": {"HSE06": -11.18, "r²SCAN": -10.41, "PBEsol": -10.19}, "standard_deviation_of_their_initial_state_shifts_in_PBEsol_eV": 0.11, "slope_of_the_layer's_initial_state_shifts_along_z_in_PBEsol_eV_per_nm": 0.4, "part of the line that is screening by the other layers, in the continuum model, eV": -0.01}, {"line": "O 1s", "layer": "amorphous InGa₃Zn₂O₈", "inner_atoms": 45, "of_which_a_hole_counts_in_the_mean": 3, "shift_eV": "the zero", "O 1s binding energy from the valence edge of amorphous InGa₃Zn₂O₈, eV": {"HSE06": 528.02, "r²SCAN": 528.84, "PBEsol": 529.15}, "standard_deviation_of_their_initial_state_shifts_in_PBEsol_eV": 0.37, "slope_of_the_layer's_initial_state_shifts_along_z_in_PBEsol_eV_per_nm": 0.4, "part of the line that is screening by the other layers, in the continuum model, eV": -0.01}, {"line": "O 1s", "layer": "amorphous HfO₂", "inner_atoms": 43, "of_which_a_hole_counts_in_the_mean": 3, "shift_eV": "the zero", "standard_deviation_of_their_initial_state_shifts_in_PBEsol_eV": 0.21, "slope_of_the_layer's_initial_state_shifts_along_z_in_PBEsol_eV_per_nm": 0.06, "part of the line that is screening by the other layers, in the continuum model, eV": 0.01}], "the_same_atoms_in_the_clean_stack": [{"atom": "O237", "place": "0.2 Å into the amorphous InGa₃Zn₂O₈ from interface 1", "bonds_angstrom": {"Ga15": 1.899, "Zn57": 2.01, "Hf144": 2.05}, "bond_angles_degrees": [99, 100, 159], "iao_charge": -0.95, "O 1s shift, eV": {"HSE06": -0.76, "r²SCAN": -0.73, "PBEsol": -0.69}, "parts_of_PBEsol's_shift_eV": {"initial_state": -0.66, "final_state": -0.03}}, {"atom": "O227", "place": "2.5 Å into the amorphous InGa₃Zn₂O₈ from interface 1", "bonds_angstrom": {"Ga12": 1.79, "Ga21": 2.027, "In26": 2.08}, "bond_angles_degrees": [98, 120, 133], "iao_charge": -0.8, "O 1s shift, eV": {"HSE06": -0.48, "r²SCAN": -0.47, "PBEsol": -0.48}, "parts_of_PBEsol's_shift_eV": {"initial_state": -0.53, "final_state": 0.05}}, {"atom": "In23", "place": "1.6 Å into the amorphous InGa₃Zn₂O₈ from interface 1", "bonds_angstrom": {"O259": 2.135, "O113": 2.143, "O114": 2.229, "O90": 2.234, "O212": 2.31, "O196": 2.369, "O91": 2.444}, "iao_charge": 1.18, "In 3d shift, eV": {"HSE06": 0.03, "r²SCAN": 0.05, "PBEsol": -0.01}, "parts_of_PBEsol's_shift_eV": {"initial_state": 0.08, "final_state": -0.09}}], "with_the_defect": [{"charge": "+1", "net_spin_moment_mu_B": 1, "hirshfeld_spins_in_dft's_HSE06": {"O85": 0.48, "O227": 0.47}, "Fermi levels at which our DFT code's HSE06 has it lowest of the charges that stayed at the defect, in eV over the valence edge of amorphous InGa₃Zn₂O₈ where that layer comes nearest, in a gap of 2.86 eV": [1.0, 2.01], "place": "1.4 Å into the amorphous InGa₃Zn₂O₈ from interface 1", "new_bonds_angstrom": {"Ga11–O195": 2.24, "Ga15–O76": 1.84, "Ga21–O104": 2.0, "Ga21–O114": 1.91, "In23–O82": 2.39, "In23–O112": 2.11, "In23–O227": 2.22, "In23–O237": 2.18, "In25–O69": 2.38, "In26–O196": 2.23, "Ga33–O197": 1.96, "Ga33–O259": 2.04, "Zn41–O213": 2.08, "Zn41–O251": 2.2, "Zn42–O66": 2.22, "Zn42–O101": 2.28, "Zn51–O113": 1.99, "Zn55–O213": 1.98, "Zn57–O117": 1.98, "Zn58–O90": 2.01, "Zn60–O85": 2.15, "O85–O227": 1.29, "O137–Hf174": 2.15, "Hf171–O255": 2.55, "Hf173–O214": 2.25, "Hf178–O242": 2.09, "O237–H261": 0.97}, "broken_bonds_angstrom": {"Ga2–O91": 3.07, "Ga2–O195": 3.13, "Ga8–O211": 3.14, "Ga15–O237": 3.59, "Ga20–O197": 4.46, "Ga21–O85": 2.53, "Ga21–O227": 3.04, "In23–O90": 4.59, "In23–O91": 4.47, "In23–O113": 3.44, "In23–O114": 5.81, "In23–O259": 5.28, "In25–O116": 2.93, "In26–O227": 2.59, "In28–O132": 2.59, "Ga29–O251": 2.85, "Ga33–O213": 4.33, "Zn41–O76": 2.85, "Zn41–O85": 3.28, "Zn42–O112": 3.91, "Zn51–O114": 3.21, "Zn55–O182": 3.26, "Zn57–O85": 3.76, "Zn58–O82": 3.66, "Zn59–O209": 3.59, "Zn60–O72": 3.08, "O137–Hf170": 3.04, "Hf144–O195": 3.88, "Hf159–O214": 2.93, "Hf172–O242": 3.53}, "atoms_with_a_hole": [{"atom": "O237", "which": "bonded to the added H", "place": "0.1 Å into the amorphous InGa₃Zn₂O₈ from interface 1", "bonds_angstrom": {"H261": 0.967, "Zn57": 2.017, "In23": 2.181, "Hf144": 2.298}, "iao_charge": -0.86, "O 1s shift, eV": {"HSE06": 1.72, "r²SCAN": 1.69, "PBEsol": 1.53}, "parts_of_PBEsol's_shift_eV": {"initial_state": 0.87, "final_state": 0.66}, "change_eV": {"HSE06": 2.49, "r²SCAN": 2.42, "PBEsol": 2.22}, "parts_of_PBEsol's_change_eV": {"initial_state": 1.53, "final_state": 0.69}}, {"atom": "O227", "which": "2.4 Å from the defect's centre", "place": "2.1 Å into the amorphous InGa₃Zn₂O₈ from interface 1", "bonds_angstrom": {"O85": 1.293, "In23": 2.215}, "bond_angles_degrees": [125], "iao_charge": -0.21}, {"atom": "In23", "which": "0.9 Å from the defect's centre", "place": "2.3 Å into the amorphous InGa₃Zn₂O₈ from interface 1", "bonds_angstrom": {"O196": 2.027, "O112": 2.114, "O212": 2.138, "O237": 2.181, "O227": 2.215, "O82": 2.394}, "iao_charge": 1.22, "In 3d shift, eV": {"HSE06": 0.33, "r²SCAN": 0.3}, "change_eV": {"HSE06": 0.3, "r²SCAN": 0.25}}], "near_atoms_angstrom": {"In23": [-0.13, 0.01, -0.92], "O237": [-0.16, 0.23, 1.25], "H261": [0.43, 0.92, 1.59], "O212": [1.64, -1.03, -0.34], "O82": [1.15, 2.0, -0.55], "O227": [-1.65, 1.61, -0.74], "O196": [-1.7, -1.13, -1.5], "Hf144": [1.12, -1.65, 1.57], "O112": [0.25, 0.55, -2.93], "O85": [-1.63, 2.55, 0.16], "Zn57": [-1.56, -0.32, 2.59], "Ga15": [3.01, 1.4, 0.02], "Zn60": [0.31, 3.29, 0.69], "Zn51": [-2.12, -2.64, -0.03], "O182": [2.65, 1.47, 1.96], "O193": [0.07, -1.25, 3.44], "Ga8": [-0.21, -0.16, -4.57], "O190": [0.96, 1.07, 4.39], "In34": [-2.1, -2.76, -3.18]}, "PBEsol's initial-state changes of the near atoms' lines, with no hole, eV": {"In23 3d": 0.23, "O237 1s": 1.53, "O212 1s": 0.54, "O82 1s": 0.31, "O227 1s": 2.99, "O196 1s": -0.46, "Hf144 4f": 0.39, "O112 1s": -0.43, "O85 1s": 3.61, "Zn57 2p": 0.22, "Ga15 2p": -0.07, "Zn60 2p": 0.41, "Zn51 2p": -0.46, "O182 1s": -0.51, "O193 1s": 0.11, "Ga8 2p": -0.09, "O190 1s": 0.13, "In34 3d": 0.26}}, {"charge": "−2", "net_spin_moment_mu_B": 0, "Fermi levels at which our DFT code's HSE06 has it lowest of the charges that stayed at the defect, in eV over the valence edge of amorphous InGa₃Zn₂O₈ where that layer comes nearest, in a gap of 2.86 eV": [2.01, 2.86], "place": "3.0 Å into the amorphous InGa₃Zn₂O₈ from interface 1", "new_bonds_angstrom": {"Ga7–O181": 1.99, "Ga14–O121": 1.88, "Ga14–O209": 2.02, "Ga17–O245": 2.01, "Ga21–O237": 1.85, "Ga27–O70": 2.05, "In39–O204": 2.33, "Zn49–O215": 2.21, "Zn51–O113": 2.04, "Zn52–O124": 1.95, "Zn52–O220": 2.22, "Zn57–O117": 2.05, "Zn60–O213": 2.0, "Hf178–O242": 2.2, "O227–H261": 1.0}, "broken_bonds_angstrom": {"Ga2–O91": 2.76, "Ga2–O195": 2.53, "Ga7–O224": 2.66, "Ga14–O115": 2.91, "Ga14–O124": 3.95, "Ga20–O82": 2.81, "Ga21–O213": 3.2, "Ga21–O251": 3.37, "In23–O114": 3.12, "Ga29–O121": 3.32, "In39–O61": 3.24, "In39–O181": 2.85, "Zn49–O98": 3.1, "Zn50–O70": 3.1, "Zn51–O209": 3.74, "Zn52–O96": 2.81, "Zn57–O237": 2.82, "Zn60–O109": 2.74}, "atoms_with_a_hole": [{"atom": "O237", "which": "3.2 Å from the defect's centre", "place": "0.6 Å into the amorphous InGa₃Zn₂O₈ from interface 1", "bonds_angstrom": {"Ga21": 1.845, "Ga15": 1.932, "Hf144": 2.144}, "bond_angles_degrees": [96, 121, 129], "iao_charge": -0.82, "O 1s shift, eV": {"HSE06": -0.44, "r²SCAN": -0.42, "PBEsol": -0.4}, "parts_of_PBEsol's_shift_eV": {"initial_state": -0.54, "final_state": 0.14}, "change_eV": {"HSE06": 0.33, "r²SCAN": 0.3, "PBEsol": 0.3}, "parts_of_PBEsol's_change_eV": {"initial_state": 0.12, "final_state": 0.18}}, {"atom": "O227", "which": "bonded to the added H", "place": "2.5 Å into the amorphous InGa₃Zn₂O₈ from interface 1", "bonds_angstrom": {"H261": 0.997, "Ga21": 1.874, "In26": 2.132}, "bond_angles_degrees": [115, 116, 121], "iao_charge": -0.78, "O 1s shift, eV": {"HSE06": 0.73, "r²SCAN": 0.74, "PBEsol": 0.62}, "parts_of_PBEsol's_shift_eV": {"initial_state": 0.07, "final_state": 0.55}, "change_eV": {"HSE06": 1.22, "r²SCAN": 1.21, "PBEsol": 1.1}, "parts_of_PBEsol's_change_eV": {"initial_state": 0.6, "final_state": 0.5}}, {"atom": "In23", "which": "3.0 Å from the defect's centre", "place": "2.0 Å into the amorphous InGa₃Zn₂O₈ from interface 1", "bonds_angstrom": {"O196": 2.094, "O259": 2.112, "O90": 2.142, "O212": 2.151, "O113": 2.391, "O91": 2.407}, "iao_charge": 1.14, "In 3d shift, eV": {"HSE06": -0.49, "r²SCAN": -0.45, "PBEsol": -0.44}, "parts_of_PBEsol's_shift_eV": {"initial_state": -0.36, "final_state": -0.08}, "change_eV": {"HSE06": -0.51, "r²SCAN": -0.5, "PBEsol": -0.43}, "parts_of_PBEsol's_change_eV": {"initial_state": -0.44, "final_state": 0.01}}], "near_atoms_angstrom": {"H261": [-0.4, -0.2, 0.02], "O227": [-0.96, 0.52, 0.43], "O196": [-0.25, -1.83, -0.14], "O212": [2.13, -0.42, 0.89], "Ga21": [-0.17, 1.96, 1.34], "O112": [1.35, 1.12, -1.82], "Zn51": [-1.22, -1.64, 1.62], "In23": [1.39, -2.44, 1.0], "In26": [-2.78, 0.96, -0.58], "O197": [0.17, 3.03, -0.16], "O237": [1.36, 1.64, 2.32], "In34": [-1.34, -2.15, -1.92], "O113": [0.37, -1.35, 2.87], "Ga20": [1.81, 2.62, -0.92], "Ga8": [0.22, 0.77, -3.22], "O211": [-1.54, 1.82, -2.34], "O95": [-3.07, -1.03, -1.29], "Hf144": [2.2, -0.22, 2.99], "Ga2": [3.81, -0.84, 0.37]}, "PBEsol's initial-state changes of the near atoms' lines, with no hole, eV": {"O227 1s": 0.6, "O196 1s": -0.99, "O212 1s": -1.18, "Ga21 2p": 0.18, "O112 1s": -1.29, "Zn51 2p": -0.8, "In23 3d": -0.44, "In26 3d": -0.12, "O197 1s": 0.32, "O237 1s": 0.12, "In34 3d": -0.48, "O113 1s": 0.04, "Ga20 2p": -0.52, "Ga8 2p": -0.55, "O211 1s": -0.23, "O95 1s": -0.46, "Hf144 4f": 0.03, "Ga2 2p": -0.16}}], "agreement_of_the_functionals_on_the_changes": {"margin": 0.1, "all methods": {"on_each_atom's_sign": {"agree": 5, "disagree": 0}, "on_each_pair's_order": {"agree": 9, "disagree": 0, "too_close_to_tell": 1}}, "r²SCAN against HSE06": {"on_each_atom's_sign": {"agree": 5, "disagree": 0}, "on_each_pair's_order": {"agree": 9, "disagree": 0, "too_close_to_tell": 1}, "mean_difference": -0.03, "mean_absolute_difference_as_percent_of_the_mean_size": 3.5, "mean_absolute_difference_in_changes_between_atoms_as_percent_of_their_mean_size": 2.9}, "PBEsol against HSE06": {"on_each_atom's_sign": {"agree": 4, "disagree": 0}, "on_each_pair's_order": {"agree": 6, "disagree": 0}, "mean_difference": -0.085, "mean_absolute_difference_as_percent_of_the_mean_size": 11.0, "mean_absolute_difference_in_changes_between_atoms_as_percent_of_their_mean_size": 11.5}}, "median minutes for one hole on 32 CPUs, with each functional starting from the last one's orbitals": {"PBEsol": 10.1, "r²SCAN": 9.6, "HSE06": 99.9}, "run_times": ["single points of the ground state in VASP, in PBEsol, then r²SCAN, then HSE06, 3 runs (260 atoms): 8,985 to 16,622 s each on 32 vCPUs (AMD EPYC).", "single points with a core hole in VASP, in PBEsol, then r²SCAN, then HSE06, 17 runs (260 atoms): 4,073 to 16,356 s each on 32 vCPUs (AMD EPYC, Intel Xeon).", "single points with a core hole in VASP, in PBEsol, then r²SCAN (260 atoms): 3,541 s on 32 vCPUs (Intel Xeon)."]}